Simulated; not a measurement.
{"material": "amorphous SiO₂/largely crystalline HfO₂ with an oxide layer of 75% Eu and 25% U", "family": "dipole layers between amorphous silica and largely crystalline hafnia", "design": {"dopant": "Eu", "codopant": "U", "share": 25}, "added_cations_1e14_per_cm2": {"Eu": 5.44, "U": 1.81}, "method": "Learned potentials made this structure. NEP89 quenched the two films, and PET-MAD relaxed them, and then, with every mass set to 25 u, melted the middle of the stack at 5000 K, held it at 3200 K for 4.5 ps, cooled it to 1400 K in 9 ps and then to 100 K, and relaxed it. r²SCAN in VASP at 420 eV (PAW, Γ point, dipole correction) then relaxed it for up to 12 steps, towards 0.12 eV/Å. Atoms tagged 0 stayed where the potentials put them, and those tagged 2 moved as one body. A threshold shift is the vacuum step of a blank, which is the same stack with a layer of HfO₂, less this stack's. The learned potential is poor for open 4f shells, so it melted Y in place of Eu, and only the DFT relaxation tells the two apart. There Eu is trivalent, with its 4f electrons held in the core, so their levels are left out of the gap. Our DFT code has no PAW file of Eu, Gd or Yb with 4f in the core, so VASP calculated these cells. The undoped ones are our DFT code's.", "check_against_measurements": "This method missed its check: for six elements, differences between mean shifts were 0.32 V off, where 0.25 was allowed and predicting no change gives 0.44. That supports a large change's direction, and not its size. The other quantities are unchecked. No measured shift was compared for Eu. No measured shift was compared for U.", "limits": "There is no silicon channel, gate metal or fixed charge, and the layer was put at the interface by hand. The potentials have no explicit long-range electrostatics. PET-MAD's energies favour large dipoles more than r²SCAN's do, so it probably exaggerates differences between layers. The slab's free faces can set its gap. The melt's height is fixed by an assumed volume for each oxide, which the added thickness mostly repeats.", "note": "This is one small glass. Its step scatters from glass to glass by 0.6 to 1.2 V, depending on the layer, so only the mean of many is a prediction. A state's shares are of its weight inside VASP's PAW spheres, and another division would give other shares.", "zero_of_the_shifts": "The blank only adds HfO₂ to HfO₂, which should shift nothing, yet its vacuum step lies 0.26 ± 0.05 V from that of the stack with no layer, for an unknown cause. So the zero of these shifts is unsure by about that much, and those from the blank were mostly more negative than the measured ones.", "threshold_shift_of_all_cells_V": {"mean": -0.337, "standard_error": 0.071, "cells": 123, "mean_from_the_stack_with_no_layer": -0.099}, "r2SCAN": {"vacuum_step_hafnia_less_silica_eV": -1.435, "slab_gap_eV": 1.223, "highest_filled_state_shares": {"Si": 0.0, "O": 0.94, "Hf": 0.06, "Eu": 0.0, "U": 0.0}, "lowest_empty_state_shares": {"Si": 0.0, "O": 0.03, "Hf": 0.0, "Eu": 0.0, "U": 0.97}, "threshold_shift_V": -0.109, "largest_force_left_eV_per_angstrom": 0.267, "dopants": {"Eu": {"effective_coordination_number": 5.15, "oxygen_bond_angstrom": 2.306, "share_of_its_oxygens_on_Si": 0.38, "share_of_its_oxygens_on_Hf": 0.62}, "U": {"effective_coordination_number": 5.43, "oxygen_bond_angstrom": 2.065, "share_of_its_oxygens_on_Si": 0.58, "share_of_its_oxygens_on_Hf": 0.33}}, "Si_O_Si_bridges": 40, "oxygens_on_one_Si": 16, "O_O_bonds": 0}, "structure_from_the_learned_potentials": {"cell_angstrom": [10.5, 10.5, 30.0], "elements": "Si O Si Si Si O O O O Si O O Si O O O O O Si O O Si O O Si Si O Si O Si O O O O Si O O Si O Si O O O Si Si O Si Si Si O Si O O O Si O O O O O O O O Si O O O O O Si O O Hf O Hf O O O O O O Hf O O O Hf Hf O Hf O O Hf Hf Hf O O Hf O Hf O O Hf Hf Hf O Hf O O O Hf O O Hf Hf Hf O O O O O O Hf O O Hf O O O O O O O O O O Hf O O Hf Hf O O O O O O O O Eu Eu Eu O Eu O U O O O O O O O O Eu U O Eu", "tags": "00001001110001000001110011011001110110111000011011000011100110111100100022121212221221212222211121112112212222112212212112211122222111111211111111111111111111111111111", "positions_angstrom": [[8.664, 9.329, 6.447], [10.185, 8.838, 6.386], [7.684, 6.596, 6.3], [7.259, 2.282, 8.726], [8.132, 8.33, 11.818], [2.057, 10.131, 6.368], [5.978, 1.662, 7.932], [4.199, 7.009, 12.148], [5.44, 5.21, 13.502], [2.83, 2.419, 9.294], [9.453, 3.037, 5.453], [3.985, 9.291, 7.843], [4.941, 5.082, 6.473], [6.143, 1.75, 12.059], [10.035, 4.465, 7.702], [1.264, 8.725, 8.432], [8.048, 9.364, 7.967], [1.68, 3.224, 8.499], [7.469, 8.053, 8.766], [3.119, 10.467, 12.767], [3.265, 7.61, 9.602], [1.723, 9.697, 12.378], [6.226, 5.941, 5.957], [8.746, 0.332, 5.837], [5.327, 4.37, 9.366], [4.588, 5.421, 12.139], [8.416, 2.32, 7.61], [7.594, 2.312, 11.56], [4.238, 3.19, 9.418], [5.539, 1.998, 6.386], [4.389, 0.881, 6.116], [3.585, 7.337, 15.124], [0.84, 7.208, 10.653], [7.766, 1.604, 10.086], [3.386, 0.126, 7.157], [2.497, 2.204, 10.9], [0.383, 4.615, 10.141], [2.026, 5.938, 6.321], [7.923, 3.853, 11.745], [5.28, 8.178, 11.984], [6.805, 3.785, 9.112], [6.88, 1.986, 5.464], [7.811, 8.13, 5.699], [4.512, 8.522, 9.144], [0.859, 4.606, 8.616], [1.385, 2.916, 13.175], [2.725, 3.026, 12.309], [1.22, 8.806, 6.81], [2.537, 7.193, 16.309], [5.37, 5.211, 10.731], [9.922, 4.499, 6.073], [8.8, 5.603, 5.678], [1.813, 5.718, 7.921], [5.887, 7.891, 8.626], [0.491, 7.128, 12.264], [3.242, 4.534, 12.019], [6.765, 7.492, 12.164], [4.932, 5.23, 8.077], [3.539, 5.602, 5.855], [1.831, 9.599, 10.757], [0.417, 10.464, 12.936], [0.9, 5.006, 5.557], [5.033, 9.104, 10.658], [1.774, 8.237, 9.858], [8.13, 8.252, 10.209], [9.469, 7.738, 12.428], [4.967, 3.49, 6.162], [1.839, 7.519, 6.067], [1.546, 8.183, 12.949], [8.409, 1.913, 6.039], [7.998, 6.759, 7.914], [3.024, 1.074, 8.401], [6.124, 5.254, 23.021], [7.235, 3.504, 22.73], [4.039, 10.068, 17.107], [9.957, 0.002, 22.533], [8.308, 3.046, 14.944], [7.566, 1.755, 24.544], [8.634, 8.395, 20.584], [4.757, 1.752, 24.497], [9.956, 3.497, 22.529], [3.459, 0.002, 24.12], [0.718, 1.947, 20.854], [1.987, 0.001, 22.728], [7.237, 0.006, 22.731], [9.954, 6.869, 20.421], [0.872, 1.751, 23.01], [0.532, 5.154, 20.916], [0.874, 8.752, 23.012], [2.315, 8.753, 24.542], [2.314, 1.754, 24.536], [8.712, 3.502, 24.118], [0.874, 5.25, 23.011], [4.594, 4.556, 17.771], [0.277, 3.155, 18.664], [8.076, 7.613, 17.765], [6.124, 8.756, 23.019], [2.41, 1.063, 17.413], [9.856, 3.45, 20.434], [5.522, 8.758, 16.753], [4.708, 0.004, 22.537], [1.774, 8.982, 19.11], [8.782, 9.657, 17.419], [8.711, 0.004, 24.12], [7.568, 5.253, 24.547], [1.992, 2.069, 19.088], [10.009, 1.753, 24.489], [4.758, 5.253, 24.495], [1.986, 7.002, 22.729], [6.121, 1.755, 23.02], [6.35, 5.469, 16.205], [3.177, 6.012, 17.359], [3.46, 7.001, 24.121], [3.457, 3.502, 24.12], [6.959, 1.67, 18.947], [9.954, 7.001, 22.529], [4.758, 8.751, 24.492], [0.965, 3.519, 16.192], [2.315, 5.252, 24.541], [9.213, 4.707, 17.062], [5.917, 1.546, 20.751], [8.714, 7.002, 24.12], [7.568, 8.758, 24.546], [3.277, 3.551, 18.897], [4.595, 0.013, 20.455], [6.576, 3.52, 18.201], [4.706, 7.002, 22.536], [10.01, 5.25, 24.486], [4.706, 3.502, 22.537], [1.987, 3.504, 22.724], [10.01, 8.747, 24.488], [2.404, 8.699, 17.072], [5.216, 0.601, 18.45], [0.67, 8.878, 20.876], [8.601, 1.794, 20.21], [7.632, 5.556, 17.89], [5.796, 8.979, 20.903], [7.236, 7.005, 22.736], [9.374, 10.187, 20.488], [9.542, 2.799, 16.404], [7.662, 10.092, 19.015], [0.819, 7.174, 18.958], [1.057, 6.678, 16.06], [6.445, 1.142, 14.547], [8.944, 1.75, 12.407], [10.397, 1.244, 15.243], [5.308, 9.005, 13.4], [3.904, 0.426, 15.296], [6.115, 8.162, 18.944], [0.9, 5.222, 17.573], [2.401, 2.266, 15.335], [3.859, 8.937, 19.096], [10.15, 3.966, 12.01], [4.333, 3.449, 16.12], [9.111, 0.412, 13.929], [7.961, 9.793, 12.53], [8.72, 9.553, 15.401], [8.757, 5.327, 19.712], [10.398, 9.956, 18.631], [3.867, 2.49, 13.424], [5.81, 6.014, 18.791], [2.617, 0.36, 20.022], [8.445, 1.274, 17.333], [5.605, 7.258, 15.023], [4.949, 0.62, 13.464], [0.434, 5.691, 12.88], [6.194, 3.655, 14.838]]}, "structure_after_r2SCAN": {"cell_angstrom": [10.5, 10.5, 30.0], "elements": "Si O Si Si Si O O O O Si O O Si O O O O O Si O O Si O O Si Si O Si O Si O O O O Si O O Si O Si O O O Si Si O Si Si Si O Si O O O Si O O O O O O O O Si O O O O O Si O O Hf O Hf O O O O O O Hf O O O Hf Hf O Hf O O Hf Hf Hf O O Hf O Hf O O Hf Hf Hf O Hf O O O Hf O O Hf Hf Hf O O O O O O Hf O O Hf O O O O O O O O O O Hf O O Hf Hf O O O O O O O O Eu Eu Eu O Eu O U O O O O O O O O Eu U O Eu", "tags": "00001001110001000001110011011001110110111000011011000011100110111100100022121212221221212222211121112112212222112212212112211122222111111211111111111111111111111111111", "positions_angstrom": [[8.664, 9.329, 6.447], [10.185, 8.838, 6.386], [7.684, 6.596, 6.3], [7.259, 2.282, 8.726], [8.087, 8.292, 11.821], [2.057, 10.131, 6.368], [5.978, 1.662, 7.932], [4.141, 6.985, 12.162], [5.292, 5.128, 13.48], [2.831, 2.413, 9.284], [9.453, 3.037, 5.453], [3.985, 9.291, 7.843], [4.941, 5.082, 6.473], [6.142, 1.716, 12.282], [10.035, 4.465, 7.702], [1.264, 8.725, 8.432], [8.048, 9.364, 7.967], [1.68, 3.224, 8.499], [7.469, 8.053, 8.766], [2.95, 10.466, 12.744], [3.246, 7.646, 9.638], [1.536, 9.699, 12.379], [6.226, 5.941, 5.957], [8.746, 0.332, 5.837], [5.325, 4.362, 9.353], [4.502, 5.388, 12.094], [8.416, 2.32, 7.61], [7.51, 2.276, 11.593], [4.244, 3.174, 9.434], [5.539, 1.998, 6.386], [4.389, 0.881, 6.116], [3.173, 7.265, 15.046], [0.826, 7.186, 10.674], [7.615, 1.565, 10.115], [3.386, 0.126, 7.157], [2.482, 2.16, 10.882], [0.385, 4.639, 10.137], [2.026, 5.938, 6.321], [7.792, 3.827, 11.764], [5.236, 8.144, 11.962], [6.811, 3.793, 9.102], [6.88, 1.986, 5.464], [7.811, 8.13, 5.699], [4.512, 8.522, 9.144], [0.859, 4.606, 8.616], [1.299, 2.871, 13.121], [2.654, 3.0, 12.275], [1.22, 8.806, 6.81], [2.13, 7.095, 16.237], [5.326, 5.215, 10.716], [9.922, 4.499, 6.073], [8.8, 5.603, 5.678], [1.813, 5.718, 7.921], [5.887, 7.891, 8.626], [0.446, 7.094, 12.279], [3.156, 4.504, 11.968], [6.708, 7.461, 12.139], [4.932, 5.23, 8.077], [3.539, 5.602, 5.855], [1.671, 9.609, 10.766], [0.267, 10.46, 13.013], [0.9, 5.006, 5.557], [5.008, 9.112, 10.669], [1.732, 8.238, 9.87], [8.105, 8.264, 10.215], [9.398, 7.631, 12.411], [4.967, 3.49, 6.162], [1.839, 7.519, 6.067], [1.439, 8.196, 12.972], [8.409, 1.913, 6.039], [7.998, 6.759, 7.914], [3.024, 1.074, 8.401], [5.538, 5.2, 22.914], [6.65, 3.45, 22.623], [3.574, 9.958, 17.063], [9.372, -0.053, 22.426], [8.123, 2.566, 14.794], [6.981, 1.701, 24.437], [8.093, 8.284, 20.424], [4.172, 1.697, 24.389], [9.37, 3.443, 22.421], [2.874, -0.053, 24.012], [0.203, 1.928, 20.755], [1.402, -0.054, 22.62], [6.652, -0.048, 22.624], [9.471, 6.819, 20.331], [0.287, 1.697, 22.902], [0.006, 5.074, 20.797], [0.288, 8.697, 22.905], [1.73, 8.698, 24.435], [1.729, 1.7, 24.428], [8.126, 3.447, 24.01], [0.288, 5.196, 22.903], [4.192, 4.445, 17.737], [-0.317, 2.968, 18.535], [7.646, 7.522, 17.628], [5.539, 8.701, 22.912], [1.956, 0.902, 17.402], [9.313, 3.364, 20.348], [5.075, 8.678, 16.736], [4.122, -0.05, 22.429], [1.266, 8.954, 19.014], [8.31, 9.616, 17.335], [8.126, -0.051, 24.012], [6.983, 5.198, 24.439], [1.459, 1.986, 19.003], [9.424, 1.698, 24.382], [4.173, 5.199, 24.388], [1.401, 6.947, 22.621], [5.536, 1.7, 22.912], [5.911, 5.336, 16.192], [2.837, 5.958, 17.294], [2.875, 6.946, 24.013], [2.872, 3.447, 24.012], [6.451, 1.565, 18.902], [9.369, 6.946, 22.422], [4.172, 8.697, 24.385], [0.605, 3.453, 16.191], [1.729, 5.197, 24.434], [8.698, 4.548, 16.87], [5.378, 1.493, 20.665], [8.128, 6.948, 24.013], [6.982, 8.704, 24.439], [2.646, 3.546, 18.738], [4.063, -0.042, 20.378], [6.082, 3.367, 18.119], [4.121, 6.948, 22.428], [9.424, 5.195, 24.378], [4.121, 3.447, 22.43], [1.401, 3.449, 22.617], [9.424, 8.692, 24.381], [1.961, 8.594, 17.004], [4.729, 0.506, 18.388], [0.106, 8.828, 20.777], [8.084, 1.699, 20.161], [7.232, 5.5, 17.79], [5.271, 8.952, 20.848], [6.65, 6.951, 22.629], [8.825, 10.095, 20.4], [9.246, 2.677, 16.448], [7.174, 10.024, 18.931], [0.366, 7.152, 18.902], [0.662, 6.525, 16.043], [6.098, 0.916, 14.746], [8.93, 1.712, 12.311], [10.226, 1.129, 15.328], [5.194, 8.962, 13.385], [3.58, 0.339, 15.27], [5.661, 8.051, 18.921], [0.593, 5.116, 17.675], [2.073, 2.188, 15.292], [3.33, 8.896, 19.057], [10.057, 3.98, 11.986], [3.982, 3.347, 16.094], [8.921, 0.483, 13.951], [7.91, 9.751, 12.54], [8.446, 9.568, 15.331], [8.335, 5.238, 19.553], [9.894, 9.905, 18.547], [3.781, 2.466, 13.413], [5.428, 5.844, 18.753], [2.095, 0.328, 19.983], [8.018, 1.19, 17.289], [5.246, 7.16, 14.994], [4.732, 0.535, 13.5], [0.453, 5.668, 12.928], [5.917, 3.498, 14.827]]}, "run_times": ["melt and quench of 2 cells with the learned potential PET-MAD, 64 runs (167 atoms): 3,577 to 6,317 s each on 4 vCPUs (AMD EPYC, Intel Xeon).", "r²SCAN relaxation in VASP, 128 runs (167 atoms): 1,064 to 16,756 s each on 16 vCPUs (AMD EPYC, Intel Xeon).", "HSE06 single point in VASP, 4 runs (167 atoms): 1,799 to 2,546 s each on 16 vCPUs (AMD EPYC)."]}